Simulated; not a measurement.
{"formula": "KLi2CrH6", "space_group": "Pnnm", "property": "effective masses", "method": {"name": "r²SCAN without spin–orbit coupling or phonons, as the bare bands' conductivity masses, averaged over each edge's carriers at 300 K", "program": "The DFT code and BoltzTraP2 26.3.1"}, "notes": ["A carrier's mass is the harmonic mean over directions.", "The distance to the next band is the least at one k-point, among the states within 0.1 eV of the edge.", "The moments are held in their order, which a real crystal may have lost at 300 K. Another order, even of nearly the same energy, can halve or double a heavy mass.", "The remaining notes are on the crystal's structure and ground state.", "r²SCAN can choose the wrong magnetic order, or give one to a crystal that really has none."], "caution": "Some of these results are doubtful; see the notes after them.", "values": {"electron_mass_mₑ": 3.1, "electron_masses_by_direction_mₑ": {"along c": 2.2, "along a": 2.5, "along b": 9.6}, "electron_density_of_states_mass_mₑ": 4.2, "effective_density_of_conduction_states_at_300_K_per_cm3": 2.2e+20, "distance_to_the_next_conduction_band_of_its_spin_eV": 0.0, "hole_mass_mₑ": 1.9, "hole_masses_by_direction_mₑ": {"along a": 1.1, "along b": 2.0, "along c": 4.9}, "hole_density_of_states_mass_mₑ": 1.5, "effective_density_of_valence_states_at_300_K_per_cm3": 4.6e+19, "distance_to_the_next_valence_band_of_its_spin_eV": 0.07}, "structure": {"cell": {"a": 5.356, "b": 7.445, "c": 5.319}, "sites": [["K", "2a", 0, 0, 0], ["Li", "4g", 0.4379, 0.2875, 0], ["Cr", "2c", 0, 0.5, 0], ["H", "4g", 0.3089, 0.5469, 0], ["H", "8h", 0.0768, 0.3394, 0.2217]], "relaxed_in": "r²SCAN", "starting_structure": "a calculated one from the Alexandria database"}, "ground_state": {"method": "r²SCAN", "program": "dft", "energy_above_hull_meV_per_atom": 50, "magnetic_order": "antiferromagnetic"}, "notes_on_the_results": {"notes": ["The magnetic cell is twice as large as the crystal's primitive cell. That folds the bands, so the next band can be the same one, brought from another wavevector.", "The remaining notes are on the crystal's structure and ground state.", "Without a U, the gap in r²SCAN of a compound with moments on an open d shell can be several times too narrow."], "on_the_method": {"known_error": "We have no test on magnets or on bands as narrow as its electrons', whose masses depend strongly on the functional, and whose real carriers often hop as small polarons."}}, "run_times": {"this_property": ["r²SCAN single point with band energies, 5 runs (40 atoms, 96 k-points, spin-polarised): from 48 s (bands at 32 k-points) to 3.8 min (bands at 174 k-points) on 16 vCPUs, summing to 9.8 min.", "BoltzTraP2, band interpolation and Boltzmann transport (40 atoms, 26 bands, 347 irreducible k-points): 14 s on 4 vCPUs (Intel Xeon).", "Together these used 2.6 vCPU-hours."]}}